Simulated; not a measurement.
{"property": "capture of carriers at a defect's level", "host": "α-quartz SiO₂", "formula": "SiO2", "space_group": "P3_221", "defect": "Ge on a site of Si next to an interstitial F", "symbol": "Ge_Si–F_i", "level": "(+1/0)", "series": ["Capture at the levels of Ge_Si–F_i in α-quartz SiO₂", "Capture at the (+1/0) level of Ge_Si in α-quartz SiO₂, alone and with a neighbouring defect", "Capture at the (+1/0) level of F_i in α-quartz SiO₂, alone and with a neighbouring defect"], "method": "Every value is calculated by DFT, and not measured, in our plane-wave PAW DFT code. Each is under its method's name: the screened hybrid HSE06; DD-r²SCAN, which is r²SCAN with a share of 1/ε∞ = 0.417 of unscreened exact exchange; the middle-range hybrid HISS; or plain r²SCAN, whose gap is too narrow. The cell has 144 sites, on r²SCAN's lattice, with one mean-value k-point and smooth cutoffs centred on 510 eV (HSE06 and HISS) and 570 eV (DD-r²SCAN and r²SCAN). Each charge's start came from a search of many sites, shapes and spins in r²SCAN and HSE06, on an earlier build. HSE06 relaxed those starts. To find two states that a downhill path joins, one charge's structure is then given the other charge and relaxed. Each method relaxed both states at those spins, and followed each along the line through the minima, with closed shells kept unpolarised. Lower electronic states were searched for at both minima's structures, and not at the other points. The points take a looser SCF tolerance than the default, which moved a test's energy by under 0.2 meV. Where the carrier leaves its orbital on the defect, the difference of the two curves is extended as a straight line. Levels have Kumagai and Oba's correction (Phys. Rev. B 89, 195205), and count from that method's own band edges. The ions beyond the cell are added, as a second vibration that a point charge displaces, to the relaxation energies, Huang–Rhys factors, light, barriers and cross-sections. Cross-sections follow Alkauskas, Yan and Van de Walle (Phys. Rev. B 90, 075202), on each method's anharmonic curves. All take HSE06's electron–phonon coupling with the bands within 26 meV of the edge, uncorrected for the cell's charge, and a point charge's Sommerfeld factor at HSE06's harmonic mean mass. That analysis is by our own code. There is no spin–orbit coupling, dispersion term, vibrational entropy or narrowing of the gap by vibrations.", "lab_check": {"result": "This kind missed most of the marks that were set before it was compared with measurements. Only its levels passed. The figures are HSE06's, mostly for Si, Ge and GaN, and no gate oxide or silicon nitride was checked.", "levels": "Passed in HSE06 and DD-r²SCAN, and missed in the other two. 55 of 57 were found, and missed by 0.13 eV on average (10% of the gap), and by up to 0.67. DD-r²SCAN's missed by 0.13, HISS's by 0.18 and r²SCAN's by 0.28. Differences within a host missed by 0.14 eV, which is 90% of their mean size, though those over 0.2 eV had the right sign in 93% of pairs. The only three in oxides (Ga₂O₃ and ZnO) were all about 0.4 eV too shallow (34 to 71% of their depth). HSE06's gaps of GaN and AlN are 8% too narrow, and the other hybrids' 5 to 16% too wide. Oxides' gaps may be further off.", "relaxation_energies": "Missed. 20 were too large by 0.17 eV on average (53% of the measured mean), as an offset and not a factor, and the other hybrids' were larger still. In GaN about 0.07 eV of that comes from how the measured ones are defined. Changes within a host were good to 28%, and those over 0.1 eV had the right sign in 96% of pairs. Ten phonon energies were 37% too low, largely as they leave out the ions beyond the cell.", "light": "Missed. All 16 energies were too low, by 0.45 eV on average (17%; DD-r²SCAN's missed by 12% and HISS's by 11%) and by up to 1.3 in ZnO, though changes over 0.2 eV within a host all had the right sign. Ten widths in GaN were within 11% on average, but their order was unreliable.", "cross_sections": "Missed badly. 30 of 44 got a value. The 16 that release under three times their relaxation energy were off by a median factor of 10, and by up to 10⁵. The other 14 were off by a median factor of about 6,000, and by up to 10¹⁰ or more, nearly all too low, as were all 7 at attractive centres.", "barriers": "Missed. The cross-sections' own had a value for only 11, which missed by 0.02 eV on average, or as much as their size. Of the 16 classical barriers on the curves, 8 were under 0.1 eV, and the rest were 0.12 to 2.3 eV. So a high barrier or a small cross-section here doesn't show that the real capture is slow."}, "known_error": "A random sample, of 69 levels of 25 defects, was repeated in HSE06 in a cell about twice as large, at one k-point. In gaps over 2 eV the levels moved by 0.3% of the gap on average, the relaxation energies by 1.5% of their mean and the barriers by 5% of theirs. In narrower gaps those were 1.3%, 7% and 27%, the last mostly in a few cases. Cross-sections typically moved under twofold, but at worst by over 10⁵ (in Ge). By the later, fuller set of those repeats, about one in nine distances between the minima, and one in seven Huang–Rhys factors, moved by 10% or more. Searching 26 crossings in all coordinates changed their barriers by about 20% of their mean, and lowered 5 by over 0.1 eV. In a small cell, VASP's HSE06 repeated 172 sums of the two relaxation energies to 0.3% of their mean in the wider gaps, and to 0.5% in the narrower. In one more it ended in another electronic state, and was 55% higher. A barrier that rests on an extended curve is rough. Searching 61 defects again, with three times the random moves, found a lower state at 7 of their 183 stable charges (4%).", "definitions": "Q is the mass-weighted distance along the straight line from the higher charge's minimum (x = 0) to the lower's (x = 1). A charge's relaxation energy is its energy at the other's structure above its own minimum. Its phonon energy is from the cell's curvature along Q about that minimum, and its Huang–Rhys factor counts the phonons in its relaxation. A barrier on the curves is the least classical energy at which the two states meet, with the carrier at its band's edge. Tunnelling or a crossing off the line can make a real activation energy far lower, and a repulsive centre's field adds to it. Marcus's is (released − λ)²/4λ, for the mean relaxation energy λ, where the two are within twofold. A capture is inverted if it releases more than the final charge's relaxation energy. Light's energies are vertical ones, between the level and that band's edge. They're given where they lie in the gap and both charges keep the carrier on the defect, and don't show that it glows. A width is at half height, for a Gaussian. It takes one vibration along the line for all those in the cell, and so is narrower than they would give wherever soft and stiff ones both take part. A cross-section is for direct capture by many phonons alone, into one final structure, and is the coefficient over √(3kT/m), with the density-of-states mass. It leaves out capture through excited or hydrogen-like states, other vibrations, Auger capture and light, so a real one can be far larger. The carrier is taken to be in its band, though many oxides trap holes by themselves. A host's atom between the sites, with an empty site beside it, has sometimes just swung aside by about 1 Å, with its bonds whole. A small v is a vacancy.", "notes_with_values_in_HSE06_unless_they_name_another_method": ["Some of these results are doubtful; see the notes after them."], "band_gap_eV": {"HSE06": 7.82, "DD-r²SCAN": 10.58, "HISS": 8.97, "r²SCAN": 6.61}, "level_above_valence_band_eV": {"HSE06": 1.03, "DD-r²SCAN": 2.39, "HISS": 1.64, "r²SCAN": -0.07}, "distance_between_the_minima_u½Å": {"HSE06": 7.25, "DD-r²SCAN": 8.52, "HISS": 8.31, "r²SCAN": 6.87}, "longest_move_of_an_atom_Å": {"HSE06": 0.89, "DD-r²SCAN": 1.13, "HISS": 1.09, "r²SCAN": 0.84}, "part_of_each_relaxation_energy_from_ions_beyond_the_cell_eV": 0.33, "states": [{"charge": 1, "net_spin_μB": 0, "structure_in_HSE06": "One Ge lies 0.33 Å from a 4-fold site of Si, with 4 O at 1.68 to 1.95 Å. One F lies between the sites, with 1 O at 1.39 Å. Those two atoms are 2.63 Å apart.", "relaxation_is_a_rough_one_from_an_extended_curve_in": "HSE06 and HISS", "relaxation_energy_eV": {"HSE06": 2.64, "DD-r²SCAN": 3.84, "HISS": 3.59, "r²SCAN": 1.1}, "phonon_energy_meV": {"HSE06": 27, "DD-r²SCAN": 33, "HISS": 31, "r²SCAN": 27}, "Huang_Rhys_factor": {"HSE06": 88.0, "DD-r²SCAN": 110.0, "HISS": 110.0, "r²SCAN": 31.0}}, {"charge": 0, "net_spin_μB": 1, "structure_in_HSE06": "One Ge lies on a 4-fold site of Si, with 4 O at 1.72 to 1.98 Å and 1 F at 1.81 Å. One F lies between the sites, with 1 Ge at 1.81 Å and 3 O at 2.02 to 2.58 Å. Those two atoms are 1.81 Å apart.", "relaxation_energy_eV": {"HSE06": 4.94, "DD-r²SCAN": 5.51, "HISS": 5.37, "r²SCAN": 4.41}, "phonon_energy_meV": {"HSE06": 35, "DD-r²SCAN": 36, "HISS": 35, "r²SCAN": 34}, "Huang_Rhys_factor": {"HSE06": 130.0, "DD-r²SCAN": 150.0, "HISS": 150.0, "r²SCAN": 120.0}}], "electron_capture": {"reaction": "Ge_Si–F_i(+1) + e⁻ → Ge_Si–F_i(0)", "centre": "attractive", "energy_released_eV": {"HSE06": 6.79, "DD-r²SCAN": 8.19, "HISS": 7.34, "r²SCAN": 6.68}, "barrier_on_the_curves_eV": {"HSE06": "not found, as the level stops moving", "DD-r²SCAN": "not found, as the level stops moving", "HISS": "not found, as the level stops moving", "r²SCAN": "not found, as the level stops moving"}, "Marcus's_barrier_eV": {"HSE06": 0.59, "DD-r²SCAN": 0.66, "HISS": 0.45}, "emitted_light_eV": {"HSE06": 1.85, "DD-r²SCAN": 2.68, "HISS": 1.96, "r²SCAN": 2.27}, "no_cross_section": "No usable electron–phonon coupling was obtained."}, "hole_capture": {"reaction": "Ge_Si–F_i(0) + h⁺ → Ge_Si–F_i(+1)", "centre": "neutral", "energy_released_eV": {"HSE06": 1.03, "DD-r²SCAN": 2.39, "HISS": 1.64, "r²SCAN": -0.07}, "Marcus's_barrier_eV": {"HSE06": 0.5, "DD-r²SCAN": 0.28, "HISS": 0.45}, "absorbed_light_that_frees_the_carrier_eV": {"HSE06": 5.97, "DD-r²SCAN": 7.9, "HISS": 7.01, "r²SCAN": 4.34}, "no_cross_section": "No usable electron–phonon coupling was obtained."}, "agreement_between_methods": {"the_level_lies": {"in the gap's lower half": "HSE06, DD-r²SCAN and HISS", "outside the gap": "r²SCAN"}, "the_electron's_capture_is": {"inverted": "HSE06, DD-r²SCAN, HISS and r²SCAN"}, "the_hole's_capture_is": {"not inverted": "HSE06, DD-r²SCAN, HISS and r²SCAN"}, "range_of_λ_among_the_hybrids_as_percent_of_its_mean": 21}, "atoms_in_HSE06": {"orbital_that_takes_the_carrier": "By Löwdin's projections at x = 0.5 and one k-point, which can make like atoms differ, it has 50% on O1 (mostly p) and 42% on F1 (mostly p), and 0% on the half of the atoms that is furthest from the defect.", "bonds_and_near_distances_that_change_most_Å_from_+1_to_0": ["Ge1–F1 2.633 → 1.809", "O1–F1 1.394 → 2.019", "Si1–O1 1.780 → 1.671", "O4–Ge1 1.694 → 1.747", "O3–Ge1 1.687 → 1.733", "O2–Ge1 1.681 → 1.721"], "columns": "atom | place at x = 0, in Å from the defect's middle | move to x = 1, in Å | moments at x = 0 and 1, in μB | Bader charges likewise", "nearest_atoms": ["Ge1 | 0.58 0.82 0.84 | -0.16 -0.24 -0.15 | 0.00 0.00 | 2.62 2.69", "F1 | -0.58 -0.82 -0.84 | 0.03 0.03 0.89 | 0.00 0.23 | -0.14 -0.62", "O1 | 0.73 -0.65 -0.42 | 0.33 0.45 -0.59 | 0.00 0.68 | -0.69 -0.98", "O2 | 0.04 2.09 -0.12 | -0.12 -0.01 0.12 | 0.00 0.00 | -1.46 -1.50", "O3 | 2.21 0.92 1.27 | -0.15 -0.17 -0.05 | 0.00 0.00 | -1.45 -1.49", "O4 | -0.47 0.09 1.95 | 0.06 0.29 0.27 | 0.00 0.01 | -1.45 -1.50", "Si1 | 1.77 -1.85 -1.23 | -0.01 0.16 -0.10 | 0.00 0.02 | 3.33 3.33", "O5 | 2.55 -1.05 -2.33 | 0.23 -0.13 -0.12 | 0.00 0.04 | -1.67 -1.65"]}, "curves_in_HSE06": {"columns": "x | Q in u½Å | the cell's energy in eV above its own minimum, of Ge_Si–F_i(+1) | of Ge_Si–F_i(0). Brackets mark a point that the curve leaves out, as one charge's electrons are changing their state there or before it, and a dash one that wasn't obtained.", "points": ["-0.60 | -4.36 | 2.584 | (4.611)", "-0.46 | -3.31 | 1.409 | (4.159)", "-0.32 | -2.34 | 0.637 | (4.154)", "-0.20 | -1.43 | 0.211 | (4.365)", "0.00 | 0.00 | 0.000 | 4.606", "0.12 | 0.91 | 0.058 | 4.381", "0.25 | 1.81 | 0.220 | 3.771", "0.38 | 2.72 | 0.488 | 2.894", "0.50 | 3.63 | 0.866 | 1.944", "0.62 | 4.53 | 1.311 | 1.104", "0.75 | 5.44 | 1.714 | 0.485", "0.88 | 6.34 | 1.979 | 0.120", "1.00 | 7.25 | (2.159) | 0.000", "1.13 | 8.23 | (2.381) | 0.141", "1.28 | 9.26 | (2.799) | 0.613", "1.41 | 10.25 | (3.520) | 1.420", "1.55 | 11.24 | – | 2.598"]}, "host_crystal": {"primitive_cell_Å": ["4.9192 0.0000 0.0000", "-2.4596 4.2602 0.0000", "0.0000 0.0000 5.4160"], "supercell_matrix": [[-2, 1, 0], [-2, -3, 0], [2, 1, 2]], "nearest_image_Å": 13, "means_over_directions_in_r²SCAN": {"optical_permittivity": 2.4, "static_permittivity": 4.5, "mean_longitudinal_optical_phonon_meV": 124}, "masses_of_one_band_and_valley_in_HSE06": {"electron": {"density_of_states": 0.49, "harmonic_mean": 0.49}, "hole": {"density_of_states": 4.2, "harmonic_mean": 3.0}}}, "notes_on_the_results": {"notes_with_values_in_HSE06_unless_they_name_another_method": ["The search for starts, in HSE06 or r²SCAN, met a state a little under its own lowest Ge_Si–F_i(+1), at this charge or another, in which the host had rearranged further or another defect had formed. That state wasn't taken as a start.", "At the other charge's structure Ge_Si–F_i(+1) has a lower electronic state than the one whose values are given: by 1.48 eV in DD-r²SCAN (net spin 0 μB) and 0.46 eV in r²SCAN (net spin 2 μB).", "In HSE06, DD-r²SCAN, HISS and r²SCAN the level stops moving along the line before it reaches the conduction band. An excited state, which an extended curve may follow, or other motions could still take it there, so this doesn't show that electrons are captured slowly.", "In HSE06 an atom moves by over 0.6 Å, so one straight vibration describes the change only roughly.", "In DD-r²SCAN and HISS an atom ended over 0.25 Å from its start, so the values are for another structure than HSE06's.", "In DD-r²SCAN, HISS and r²SCAN a curve has a hump between the minima, so the straight line is a poor path, and its barriers, phonon energies and cross-sections may be far off.", "In r²SCAN the level lies outside the gap, so one of the two charges would give up its carrier to a band.", "In r²SCAN the relaxation energy of Ge_Si–F_i(+1) is from a calculated point that the curves leave out, where the carrier has partly spread. The extended curve passes above it, at 1.74 eV, since the spreading lowers that point and the extension can overshoot.", "A level that involves a strongly relaxed state can depend on the cell. "]}, "run_times": ["HSE06 relaxation and search for lower electronic states in our DFT code, 3 runs (145 atoms): 24 to 36 s each on one H100.", "HSE06 in our DFT code: both charges' relaxations, the points of both curves, and the searches for lower electronic states (145 atoms): 196 s on one H100.", "HSE06 relaxation of the perfect supercell, and band edges in the primitive cell, in our DFT code (144 atoms): 15 s on one H200.", "HSE06 electron–phonon couplings with the band edges in our DFT code (145 atoms): 53 s on one H100.", "DD-r²SCAN in our DFT code: both charges' relaxations, the points of both curves, and the searches for lower electronic states (145 atoms): 565 s on one H100.", "DD-r²SCAN relaxation of the perfect supercell, and band edges in the primitive cell, in our DFT code (144 atoms): 16 s on one H200.", "HISS in our DFT code: both charges' relaxations, the points of both curves, and the searches for lower electronic states (145 atoms): 269 s on one H100.", "HISS relaxation of the perfect supercell, and band edges in the primitive cell, in our DFT code (144 atoms): 24 s on one H200.", "r²SCAN in our DFT code: both charges' relaxations, the points of both curves, and the searches for lower electronic states (145 atoms): 749 s on 32 vCPUs (Intel Xeon 6975P-C).", "r²SCAN relaxation of the perfect supercell, and band edges in the primitive cell, in our DFT code (144 atoms): 10 s on 32 vCPUs (AMD EPYC)."]}